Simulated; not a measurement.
{"formula": "ErGa", "space_group": "Cmcm", "property": "surface energy and work function", "of": {"face": "(0 0 1)", "termination": "ErGa, with ErGa at 2.01 Å beneath it as cut"}, "method": {"name": "r²SCAN on a slab", "program": "our DFT code", "known_error": "In our r²SCAN tests on four faces of Fe and Ni, work functions were 0.25 to 1.0 eV too low, and Fe's mean surface energy matched measurement; other magnets' are untested."}, "notes": ["The slab was started in the crystal's magnetic order, and no other was tried at the face.", "The surface stress is rough: in our test on one face of a metal, it went from 0.8 to 1.9 N/m with the mesh and the thickness.", "The slab is bare and stoichiometric. A learned potential (PET-OMat) chose its cut and starting positions, from which r²SCAN relaxed it. A reconstruction may have been missed, and no other thickness was tried.", "The remaining notes are on the crystal's structure and ground state.", "Er is calculated as trivalent, with its 4f electrons held in the core, so their moment and levels are left out. Its PAW file is pslibrary's, regenerated with an added f projector that was set by agreement with VASP."], "caution": "The crystal's structure or ground state is in some doubt; see the notes after the results.", "structure": {"cell": {"a": 4.267, "b": 10.689, "c": 4.019}, "sites": [["Er", "4c", 0, 0.139, 0.25], ["Ga", "4c", 0, 0.4243, 0.25]], "relaxed_in": "r²SCAN", "starting_structure": "a calculated one from the Materials Project", "slab": {"atoms": 12, "thickness_A": 12.1, "surface_cell": {"a": 4.27, "b": 5.75, "gamma": 68.2}}}, "values": {"surface_energy_J_per_m2": 1.43, "work_function_eV": 3.45, "tensile_surface_stress_averaged_over_directions_N_per_m": 1.1, "outer_atoms_move_out_from_slab_middle_A": {"Er": -0.09, "Ga": -0.06}}, "ground_state": {"method": "r²SCAN", "program": "our DFT code", "energy_above_hull_meV_per_atom": 0, "magnetic_order_without_4f_moments": "ferromagnetic"}, "notes_on_the_results": {"notes": ["The cut breaks 17.5 Er–Ga (3.01 Å), 13.2 Er–Er (3.59 to 3.77 Å) and 4.4 Ga–Ga (2.58 Å) bonds per nm², for the two new faces together.", "The remaining notes are on the crystal's structure and ground state.", "DFT often gives a metal weak moments, outside its 4f shells, that the real one lacks, so this one's may not be real. In the real crystal, ordered 4f spins can induce such weak moments, and set their order."]}, "run_times": {"this_property": ["The learned potential PET-OMat, first guess at the structure, which DFT may not use (4 atoms): 9 s on 4 vCPUs (AMD EPYC).", "The learned potential PET-OMat, screening and relaxations of candidate slabs, 3 runs (at most 96 atoms): from 18 s (1 face) to 64 s (12 faces) on 16 vCPUs (AMD EPYC), summing to 1.7 min.", "Our DFT code, r²SCAN relaxation in a fixed cell, 4 runs (12 atoms, spin-polarised, cell with vacuum, 4 steps): from 31 s (81 k-points) to 88 s (63 k-points) on 16 vCPUs (Intel Xeon), summing to 3.9 min.", "Our DFT code, r²SCAN single point, 6 runs (spin-polarised): from 39 s (4 atoms, 2,366 k-points) to 2.5 min (12 atoms, 169 k-points, cell with vacuum) on 16 vCPUs (Intel Xeon), summing to 8.5 min.", "Together these used 3.8 vCPU-hours.", "These runs were for 3 cuts of its faces together."]}}